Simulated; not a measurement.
{"formula": "YSi2", "space_group": "I4_1/amd", "property": "phonon spectrum", "method": {"name": "harmonic phonons by finite displacements in r²SCAN", "program": "The DFT code for the forces and phonopy 4.13 for the interpolation, with our own scripts for the force constants and sums", "known_error": "In our tests on crystals that r²SCAN makes metals without moments, the entropy at 298 K was typically 2% from the measured one and at worst 13% too low (13 crystals), the highest optical frequency at Γ, without any longitudinal shift, typically 4% and at worst 14% (14), and the zone's boundary wasn't tested."}, "notes": ["The force constants are from frozen waves at 10 distinct wavevectors, on a superlattice that is at least 11 Å across.", "The electrons are smeared by 0.15 eV, which weakens any anomaly that comes from the Fermi surface.", "The sums over the modes are given whether or not the crystal survives to each temperature, and leave out anharmonicity, thermal expansion and the electrons' part.", "The k-points can move a metal's low modes far: in our tests a denser mesh raised one by half in one metal, and made a large imaginary one real in another.", "An instability that the Fermi surface causes between the calculated wavevectors could be missed, as could a weak one to a uniform strain.", "The Debye temperature is that of a Debye spectrum with the same mean frequency, and can lie far from the usual one, which rests on the sound waves.", "The dispersion's lines are in the reciprocal axes of the conventional cell, and run from Γ up to the wave that doubles the primitive cell. A point with * is interpolated, which is least sure for the lowest branches, and can make a real mode imaginary.", "Wavevectors q are in the reciprocal axes of the conventional cell."], "caution": "The crystal's structure or ground state is in some doubt; see the notes after the results.", "structure": {"origin_choice": 2, "cell": {"a": 4.01, "c": 14.324}, "sites": [["Y", "4a", 0, 0.75, 0.125], ["Si", "8e", 0, 0.25, 0.2922]], "relaxed_in": "r²SCAN", "starting_structure": "a calculated one from the Materials Project"}, "values": {"has_imaginary_modes": false, "highest_frequency_cm-1": 427, "optical_frequencies_at_gamma_cm-1": [112, 112, 113, 157, 161, 161, 183, 183, 235, 235, 273, 335, 392, 427, 427], "frequencies_at_zone_boundary_cm-1": {"q = (0, 0, 1)": [49, 49, 71, 71, 91, 91, 159, 159, 198, 198, 204, 204, 233, 233, 380, 380, 420, 420], "q = (1/2, 0, 1/2)": [91, 100, 114, 117, 127, 128, 147, 154, 189, 204, 207, 217, 240, 306, 344, 398, 403, 415], "q = (1/2, 1/2, 0)": [101, 101, 127, 127, 128, 128, 135, 135, 234, 234, 236, 236, 280, 280, 372, 372, 417, 417]}, "dispersion_cm-1": {"(ζ, 0, 0)": {"ζ = 0": [0, 0, 0, 112, 112, 113, 157, 161, 161, 183, 183, 235, 235, 273, 335, 392, 427, 427], "ζ = 1/4*": [45, 65, 98, 102, 119, 129, 149, 156, 167, 186, 200, 224, 232, 300, 333, 397, 419, 421], "ζ = 1/2": [98, 101, 113, 117, 124, 126, 148, 153, 192, 204, 206, 216, 238, 303, 342, 397, 402, 415], "ζ = 3/4*": [58, 72, 86, 96, 115, 116, 156, 164, 192, 192, 203, 225, 233, 248, 369, 382, 417, 420], "ζ = 1": [49, 49, 71, 71, 91, 91, 159, 159, 198, 198, 204, 204, 233, 233, 380, 380, 420, 420]}, "(ζ, ζ, 0)": {"ζ = 0": [0, 0, 0, 112, 112, 113, 157, 161, 161, 183, 183, 235, 235, 273, 335, 392, 427, 427], "ζ = 1/8*": [27, 32, 80, 99, 114, 122, 152, 154, 170, 186, 191, 227, 233, 290, 336, 396, 422, 426], "ζ = 1/4": [56, 74, 89, 120, 123, 133, 140, 145, 200, 202, 209, 221, 235, 315, 329, 404, 410, 424], "ζ = 3/8*": [84, 98, 114, 125, 126, 131, 132, 143, 225, 225, 231, 236, 243, 309, 341, 396, 411, 422], "ζ = 1/2": [101, 101, 127, 127, 128, 128, 135, 135, 234, 234, 236, 236, 280, 280, 372, 372, 417, 417]}, "(0, 0, ζ)": {"ζ = 0": [0, 0, 0, 112, 112, 113, 157, 161, 161, 183, 183, 235, 235, 273, 335, 392, 427, 427], "ζ = 1/4*": [10, 10, 29, 108, 108, 113, 159, 159, 161, 187, 187, 235, 235, 267, 341, 393, 426, 426], "ζ = 1/2": [24, 24, 55, 96, 96, 110, 156, 156, 168, 194, 194, 235, 235, 250, 353, 394, 423, 423], "ζ = 3/4*": [39, 39, 76, 80, 80, 102, 158, 158, 179, 201, 201, 225, 234, 234, 367, 390, 421, 421], "ζ = 1": [49, 49, 71, 71, 91, 91, 159, 159, 198, 198, 204, 204, 233, 233, 380, 380, 420, 420]}}, "density_of_states": {"bin_width_cm-1": 25, "percent_of_modes": [0, 1, 3, 8, 15, 13, 4, 5, 11, 11, 2, 3, 1, 3, 3, 5, 11, 0]}, "mean_frequency_cm-1": 214, "mean_frequency_by_element_cm-1": {"Y": 120, "Si": 261}, "debye_temperature_of_the_mean_frequency_K": 411, "widest_gap_cm-1": 0, "zero_point_energy_meV_per_atom": 39.8, "vibrational_free_energy_meV_per_atom": {"50 K": 39, "100 K": 36, "200 K": 21, "298 K": -5, "600 K": -124, "1000 K": -342}, "vibrational_entropy_J_per_K_mol_atoms": {"50 K": 2.6, "100 K": 9.0, "200 K": 20.6, "298 K": 29.2, "600 K": 45.6, "1000 K": 58.2}, "isochoric_heat_capacity_J_per_K_mol_atoms": {"50 K": 5.6, "100 K": 13.2, "200 K": 20.1, "298 K": 22.4, "600 K": 24.3, "1000 K": 24.7}, "isochoric_specific_heat_at_298_K_J_per_g_K": 0.464, "mean_on_site_force_constant_N_per_m": {"Y": 84, "Si": 132}, "rms_displacement_along_one_axis_at_298_K_Å": {"Y": 0.1, "Si": 0.104}, "rms_displacement_along_one_axis_at_0_K_Å": {"Y": 0.043, "Si": 0.054}, "rms_displacement_by_axis_at_298_K_Å": {"Y": {"c": 0.112, "perpendicular to c": 0.093}, "Si": {"c": 0.111, "perpendicular to c": 0.1}}}, "ground_state": {"method": "r²SCAN", "program": "dft", "energy_above_hull_meV_per_atom": 78, "magnetic_order": "none"}, "notes_on_the_results": {"notes": ["The zone's boundary is listed only where a wave doubles the cell. The softest mode there has 73% of its kinetic energy on Y and 27% on Si, and moves the atoms mostly perpendicular to c. Y moves furthest.", "The spectrum has no gap wider than 6 cm⁻¹.", "The remaining notes are on the crystal's structure and ground state.", "Learned potentials relaxed some other structures of this formula and put them higher, and DFT didn't calculate them, so one may still be lower."]}, "run_times": {"this_property": ["r²SCAN single point (6 atoms, 1,024 k-points): 10 s on 4 vCPUs (AMD EPYC).", "r²SCAN single point, 34 runs: from 14 s (6 atoms, 1,024 k-points) to 2.4 min (24 atoms, 256 k-points) on 16 vCPUs, summing to 26 min.", "phonopy, phonon spectrum and thermal properties from given force constants (6 atoms): 3 s on 4 vCPUs (AMD EPYC).", "phonopy, phonon density of states from given force constants (6 atoms): 2 s on 4 vCPUs (AMD EPYC).", "phonopy, phonon dispersion from given force constants (6 atoms): 1 s on 4 vCPUs (AMD EPYC).", "Together these used 7.0 vCPU-hours."]}}